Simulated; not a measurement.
{"formula": "Ba2MnI6", "space_group": "P2_1/c", "property": "orbital make-up of the electronic states", "method": {"name": "r²SCAN+U+rVV10 (U = 1.7 eV on Mn), with Löwdin's projections of the states", "program": "our DFT code", "known_error": "In our tests on eleven compounds of Cr to Ni, VASP's U, which acts on other orbitals than our DFT code's, gave the d states 1 to 9 points more of the valence edge, in one made the lowest empty state another band's, and moved the d states' centre up by up to 0.4 eV and the anion's p down by up to 0.6 in the five where those were compared, while another choice of orbitals often changes a share by 10 to 60% of itself."}, "notes": ["Our DFT code projects the states on free atoms' orbitals, made orthogonal by Löwdin's method, and our own script averages over energy, so counts and shares are approximate.", "A shell's centre is the mean energy of the middle 80% of its filled states, over all its element's atoms, and its marks are the means around their 10% and 90% points. Its count includes its share of the bonds, so a formally empty shell has one too.", "Energies are from the valence-band top, and states are counted down to −12 eV, or −17 for Ba 5p and I 5p. A shell may have gaps between its marks, so its centre is a mean and needn't be a level. Weight in a distant band can pull a mark far out, and the centre too.", "The U lowers the filled states of the shell that it acts on and raises the empty ones, so these figures depend on its size.", "The shares of the highest filled and the lowest empty state are means over any states that are degenerate with them. Those within 0.3 eV can differ, since a flatter band nearby can outweigh that state.", "The rest of the states lies in shells that aren't named, such as most elements' outer s, or in no orbital, as between the atoms. Most metals' empty p shells aren't projected on, so their neighbours' counts and shares take in part of that weight.", "The empty d shell of Ba is projected on for the shares, and not for the counts.", "The d shell of Ba is wide enough to take in part of the neighbours' states, so its weight in the filled states can be too high.", "These states are calculated without spin–orbit coupling, which would split Ba 5p and I 5p.", "The remaining notes are on the crystal's structure and ground state.", "In our tests on five chlorides and bromides, the gap in r²SCAN with a U was up to 1.5 eV too narrow.", "With spin–orbit coupling a gap in r²SCAN+U+rVV10 is usually too narrow, so it needn't be nearer the real one than the gap without.", "r²SCAN+U+rVV10 can choose the wrong magnetic order, or give one to a crystal that really has none."], "caution": "The crystal's structure or ground state is in some doubt; see the notes after the results.", "values": {"filled_shells": {"Ba 5p": {"electrons_per_atom": 6.0, "centre_eV": -12.55, "lower_mark_eV": -12.9, "upper_mark_eV": -11.5}, "Mn 3d": {"electrons_per_atom": 5.3, "centre_eV": -3.72, "lower_mark_eV": -4.0, "upper_mark_eV": -1.6}, "I 5p": {"electrons_per_atom": 5.7, "centre_eV": -1.56, "lower_mark_eV": -2.9, "upper_mark_eV": -0.5}}, "shares_within_0.3_eV_of_the_valence_band_top_percent": {"I 5p": 87, "Mn 3d": 10, "Ba 5d": 2, "the rest": 1}, "shares_within_0.3_eV_of_the_conduction_band_bottom_percent": {"Mn 3d": 76, "Ba 5d": 11, "I 5p": 3, "the rest": 10}, "shares_of_the_highest_filled_state_percent": {"I 5p": 86, "Mn 3d": 10, "Ba 5d": 2, "the rest": 1}, "shares_of_the_lowest_empty_state_percent": {"Mn 3d": 63, "Ba 5d": 23, "I 5p": 2, "the rest": 11}}, "structure": {"cell": {"a": 7.507, "b": 8.805, "c": 13.117, "beta": 124.05}, "sites": [["Ba", "4e", 0.29, 0.1099, 0.7448], ["Mn", "2a", 0, 0, 0], ["I", "4e", 0.1512, 0.019, 0.2542], ["I", "4e", 0.2126, 0.6971, 0.0503], ["I", "4e", 0.3781, 0.1701, 0.0506]], "relaxed_in": "r²SCAN+U+rVV10 (U = 1.7 eV on Mn)", "starting_structure": "a calculated one from the Alexandria database"}, "ground_state": {"method": "r²SCAN+U+rVV10", "program": "our DFT code", "energy_above_hull_meV_per_atom": 3, "magnetic_order": "antiferromagnetic"}, "notes_on_the_results": {"notes": ["The highest energy at which Ba 5p holds most of the states is −12.46 eV, and the next band begins 0.20 eV above that.", "The remaining notes are on the crystal's structure and ground state.", "The spins lie 7.5 Å or more apart and hardly couple, so they would be paramagnetic at all but the lowest temperatures.", "The ground state's band edges weren't searched for again with spin–orbit coupling, so its gap with that may be too wide."]}, "run_times": {"this_property": ["Our DFT code, r²SCAN+U+rVV10 single point with density of states, 2 runs (18 atoms, 36 k-points, 280-point k-mesh for the density of states, spin-polarised): 2.7 to 9.8 min each on 16 vCPUs.", "Of these, the runs added for the analysis of the shells (methods run: r²SCAN+U+rVV10) used 2.6 vCPU-hours.", "Of these, the runs added for the analysis of the band edges (methods run: r²SCAN+U+rVV10) used 43 vCPU-minutes.", "A calculation may also rest on runs that weren't added for it."]}}